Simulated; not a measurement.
{"formula": "BiS2", "space_group": "C2/m", "property": "effective masses", "method": {"name": "r²SCAN+rVV10 without spin–orbit coupling or phonons, as the bare bands' conductivity masses, averaged over each edge's carriers at 300 K", "program": "The DFT code and BoltzTraP2 26.3.1", "known_error": "Without spin–orbit coupling, masses in compounds of Tl, Pb, Bi, Po or At can be far off, and in our tests on two lead chalcogenides were about four times the measured ones or more."}, "notes": ["The layers lie in the ab plane.", "A carrier's mass is the harmonic mean over directions.", "The distance to the next band is the least at one k-point, among the states within 0.1 eV of the edge.", "Spin–orbit coupling on its heavy atoms can change the masses markedly.", "Coordinates of k are in the reciprocal axes of the conventional cell.", "The remaining notes are on the crystal's structure and ground state.", "A crystal with this formula and space group has been made, but this one began from another, predicted structure, and needn't have the same arrangement of atoms.", "Without spin–orbit coupling, the gap in r²SCAN+rVV10 of a compound of Pb, Bi or Po can be far wider than the real one, as it is in PbTe and Bi₂Te₃.", "With spin–orbit coupling a gap in r²SCAN+rVV10 is usually too narrow, so it needn't be nearer the real one than the gap without."], "caution": "The crystal's structure or ground state is in some doubt; see the notes after the results.", "structure": {"cell": {"a": 14.992, "b": 4.052, "c": 5.616, "beta": 110.62}, "sites": [["Bi", "4i", 0.1539, 0, 0.0991], ["S", "4i", 0.2122, 0, 0.7136], ["S", "4i", 0.4789, 0, 0.1613]], "relaxed_in": "r²SCAN+rVV10", "starting_structure": "a calculated one from the Alexandria database"}, "values": {"electron_mass_mₑ": 0.36, "electron_masses_by_direction_mₑ": {"along b": 0.18, "at 9° from the normal to the bc plane": 0.4, "at 9° from c": 3.4}, "electron_mass_within_layers_mₑ": 0.27, "electron_density_of_states_mass_mₑ": 0.74, "effective_density_of_conduction_states_at_300_K_per_cm3": 1.6e+19, "conduction_bottom_at": "zone-boundary point k = (1, 0, 0)", "distance_to_the_next_conduction_band_eV": 1.29, "hole_mass_mₑ": 0.94, "hole_masses_by_direction_mₑ": {"along b": 0.5, "at 7° from the normal to the bc plane": 1.1, "at 7° from c": 3.6}, "hole_mass_within_layers_mₑ": 0.69, "hole_density_of_states_mass_mₑ": 4.3, "effective_density_of_valence_states_at_300_K_per_cm3": 2.2e+20, "valence_top_at": "near k = (1.02, 0.19, −0.32)", "distance_to_the_next_valence_band_eV": 0.04}, "ground_state": {"method": "r²SCAN+rVV10", "program": "dft", "energy_above_hull_meV_per_atom": 48, "magnetic_order": "none"}, "notes_on_the_results": {"notes": ["The remaining notes are on the crystal's structure and ground state.", "Another structure of this formula, one from the Materials Project in space group C2/m too but with its atoms arranged differently, lies 36 meV per atom below the crystal."]}, "run_times": {"this_property": ["r²SCAN+rVV10 single point with band energies, 2 runs (6 atoms, 64 k-points): 5 s (bands at 1 k-point) and 7 s (bands at 94 k-points) on 4 vCPUs (AMD EPYC).", "r²SCAN+rVV10 single point with band energies, 4 runs (6 atoms, 64 k-points): from 6 s (bands at 286 k-points) to 8 s (bands at 320 k-points) on 16 vCPUs (AMD EPYC), summing to 26 s.", "BoltzTraP2, band interpolation and Boltzmann transport (6 atoms, 3 bands, 599 irreducible k-points): 6 s on 4 vCPUs (Intel Xeon).", "Together these used 8.1 vCPU-minutes."]}}